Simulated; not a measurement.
{"formula": "Bi3Se2S2Cl", "space_group": "C2/m", "property": "effective masses", "method": {"name": "r²SCAN+rVV10 without spin–orbit coupling or phonons, as the bare bands' conductivity masses, averaged over each edge's carriers at 300 K", "program": "The DFT code and BoltzTraP2 26.3.1", "known_error": "In our tests on two lead chalcogenides, of whose gaps spin–orbit coupling takes much, masses without it were about four times the measured ones or more."}, "notes": ["A carrier's mass is the harmonic mean over directions.", "The distance to the next band is the least at one k-point, among the states within 0.1 eV of the edge.", "Coordinates of k are in the reciprocal axes of the conventional cell.", "The remaining notes are on the crystal's structure and ground state.", "The ground state's two gaps alone don't show whether spin–orbit coupling has inverted the bands.", "Without spin–orbit coupling, the gap in r²SCAN+rVV10 of a compound of Pb, Bi or Po can be far wider than the real one, as it is in PbTe and Bi₂Te₃.", "With spin–orbit coupling a gap in r²SCAN+rVV10 is usually too narrow, unless the bands are inverted, so it needn't be nearer the real one than the gap without."], "caution": "Some of these results are doubtful; see the notes after them.", "structure": {"cell": {"a": 12.79, "b": 4.043, "c": 8.71, "beta": 112.96}, "sites": [["Bi", "2a", 0, 0, 0], ["Bi", "4i", 0.2018, 0, 0.7269], ["Se", "4i", 0.1674, 0, 0.3347], ["S", "4i", 0.3638, 0, 0.0505], ["Cl", "2d", 0, 0.5, 0.5]], "relaxed_in": "r²SCAN+rVV10", "starting_structure": "a calculated one, made by putting other elements into a structure from the Materials Project or the Crystallography Open Database and relaxing it with the learned potential PET-OMat"}, "values": {"electron_mass_mₑ": 0.18, "electron_masses_by_direction_mₑ": {"along b": 0.13, "at 5° from a": 0.18, "at 5° from the normal to the ab plane": 0.35}, "electron_density_of_states_mass_mₑ": 0.19, "effective_density_of_conduction_states_at_300_K_per_cm3": 2.1e+18, "conduction_bottom_at": "zone-boundary point k = (1, 0, −0.5)", "distance_to_the_next_conduction_band_eV": 0.81, "hole_mass_mₑ": 0.33, "hole_masses_by_direction_mₑ": {"at 17° from the normal to the ab plane": 0.14, "along b": 0.62, "at 17° from a": 1.7}, "hole_density_of_states_mass_mₑ": 0.91, "effective_density_of_valence_states_at_300_K_per_cm3": 2.2e+19, "valence_top_at": "near k = (0, 0.21, 0.5)", "distance_to_the_next_valence_band_eV": 0.79}, "ground_state": {"method": "r²SCAN+rVV10", "program": "dft", "energy_above_hull_meV_per_atom": 27, "magnetic_order": "none"}, "notes_on_the_results": {"notes": ["Spin–orbit coupling, which is left out, takes much of HSE06's gap, so the real masses may be far from these, and even several times lighter.", "The remaining notes are on the crystal's structure and ground state.", "The crystal's relaxation moved far from the starting structure."]}, "run_times": {"this_property": ["r²SCAN+rVV10 single point with band energies, 5 runs (8 atoms, 108 k-points): from 11 s (bands at 72 k-points) to 14 s (bands at 320 k-points) on 16 vCPUs (Intel Xeon), summing to 63 s.", "r²SCAN+rVV10 single point with band energies (8 atoms, 108 k-points, bands at 1 k-point): 12 s on 4 vCPUs (Intel Xeon).", "BoltzTraP2, band interpolation and Boltzmann transport (8 atoms, 2 bands, 579 irreducible k-points): 6 s on 4 vCPUs (AMD EPYC).", "Together these used 18 vCPU-minutes."]}}